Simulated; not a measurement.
{"pair": "Mg–Cu", "atomic_numbers": [12, 29], "series": ["Short-range repulsion between Mg and another atom", "Short-range repulsion between Cu and another atom"], "about": "The energy of two neutral atoms as they're pushed together, over that of the separate atoms in the same method. It sets how an ion scatters and slows in plasma etching, sputtering and implantation. Each value is that of the lowest electronic state found with the nuclei at rest. A real collision can be too fast to stay in that state, and can eject electrons, and in a solid the neighbours change the last few eV.", "method": "All-electron calculations in PySCF, spin-unrestricted, with scalar relativity (spin-free X2C), Gaussian nuclei, density fitting and no spin–orbit coupling. The basis is Dyall's uncontracted all-electron triple-zeta one, to which we added even-tempered diffuse functions, and d and f functions in its gaps. It has no counterpoise correction. Of the functionals, r²SCAN is the main one, and only ωB97M-V has a term for dispersion.", "search": "At each distance r²SCAN searched the spins and the numbers of filled σ, π, δ and φ orbitals, in the like double-zeta basis, with real orbitals and the symmetry C2v. It moved one electron at a time, tried the neighbouring distances' configurations and orbitals, and tried opposite spins on the two atoms. The other methods ranked up to twelve of its configurations within 2 eV of its lowest, in that basis. Its own lowest few and each of theirs were then run in the triple-zeta basis, where each method gives its lowest. They all start from r²SCAN's orbitals, so they can miss a state that it puts higher or lacks, as where Hartree–Fock would part the two spins further, or slide into another of the same symmetry. No solution's stability was tested, so one may be a saddle point, and too high. For each free atom, up to eight within 2 eV were run in every method. A d-block atom was also run from every high-spin filling of its s and d orbitals, and of their hybrids. Under about 100 eV, Hartree–Fock then made a like search of its own for the pair, and gives the lower of its two results. MP2 and CCSD(T) weren't run on that search's states.", "correlated_methods": "CCSD(T) is unrestricted MP2 in the triple-zeta basis, plus the difference between CCSD(T) and MP2 in the double-zeta one, without its highest empty orbitals. For the pair it's the lowest over the configurations that are lowest in r²SCAN, ωB97M-V or MP2. A run with an amplitude over 0.6 has broken down, and isn't counted, for the pair or for an atom. CCSD(T) also needs the same Hartree–Fock determinant in both bases. So under 100 eV it isn't given where a jump in the difference between their MP2 correlation energies suggests otherwise, as at about 0.2% of points. MP2 and CCSD(T) correlate the outer 29 of the 41 electrons, and are given only at distances where a gap still lies between those and the rest. In MP2 tests of four heavy pairs that freeze shallow shells, that raised the repulsion by up to 4% at 20 to 110 eV, and by up to 16% at a few eV.", "formulas": "ZBL, Kr–C and Molière aren't calculations of this pair. They're the general screened Coulomb formulas that simulators of sputtering and implantation use, with the last two on Firsov's screening length, as in SDTrimSP's manual (Mutzke et al., report IPP 2019-02).", "numerical_checks": "A sample of 89 pairs was searched again, about twice as widely. Atoms with open d shells are the hardest to search, and there is one such atom in 39 of those pairs, and two in 14. Of the sample's 1845 distances, the second search was over 0.05 eV lower at 5 (at worst by 0.08 eV, for Mg–La at 2.2 Å, or 4% of its energy of 2.11 eV), and the first at 4 (at worst by 0.12 eV, for Br–Zr at 2 Å, or 7.1% of its energy of -1.67 eV). At 24 test geometries of 12 pairs, a much finer grid, exact integrals on the same density, and dropping fewer nearly dependent functions each moved r²SCAN's repulsion by at most 0.004 eV, and at most 0.7%.", "lab_check": "This sort of pair hasn't been checked against measurements, which we have only for pairs of noble gases. Pairs of noble gases missed our check against 26 curves of 14 pairs, which were fitted to the scattering of fast beams between 1954 and 1974, and mostly come from one review (Leonas, Sov. Phys. Usp. 15, 266 (1973)). At the middles of those curves, from 0.4 to 78 eV, r²SCAN's closest approach is off by a mean 5.4% (the mark was 5%, the signed mean is +3.7% and the worst 13%), CCSD(T)'s by 5.4% and the ZBL formula's by 9.7%. In its changes between pairs, of a mean 0.61 Å, r²SCAN is off by 21% (the mark was a third), with the right sign in 219 of the 222 over 0.1 Å.", "free_atoms_in_r²SCAN": {"Mg": {"spin": 0, "highest_filled_level_eV": -4.82}, "Cu": {"spin": 1, "highest_filled_level_eV": -4.91}}, "energies_eV": [{"distance_Å": 0.15, "r²SCAN": 11620.6, "LDA": 11608.4, "PBE0": 11618.4, "ωB97M-V": 11622.4, "Hartree–Fock": 11621.2, "MP2": 11624.6, "CCSD(T)": 11622.5, "ZBL": 11656.0, "Kr–C": 11785.1, "Molière": 11304.3}, {"distance_Å": 0.2, "r²SCAN": 6661.6, "LDA": 6650.7, "PBE0": 6659.4, "ωB97M-V": 6662.9, "Hartree–Fock": 6660.6, "MP2": 6664.1, "CCSD(T)": 6661.9, "ZBL": 6706.8, "Kr–C": 6842.9, "Molière": 6609.8}, {"distance_Å": 0.25, "r²SCAN": 4253.2, "LDA": 4243.1, "PBE0": 4251.9, "ωB97M-V": 4254.7, "Hartree–Fock": 4256.6, "MP2": 4257.6, "CCSD(T)": 4255.8, "ZBL": 4190.6, "Kr–C": 4332.7, "Molière": 4249.0}, {"distance_Å": 0.3, "r²SCAN": 2783.8, "LDA": 2776.2, "PBE0": 2782.4, "ωB97M-V": 2785.0, "Hartree–Fock": 2783.8, "MP2": 2786.8, "CCSD(T)": 2784.9, "ZBL": 2767.5, "Kr–C": 2901.4, "Molière": 2913.2}, {"distance_Å": 0.35, "r²SCAN": 1875.7, "LDA": 1869.6, "PBE0": 1874.8, "ωB97M-V": 1876.8, "Hartree–Fock": 1875.6, "MP2": 1878.2, "CCSD(T)": 1876.4, "ZBL": 1904.0, "Kr–C": 2021.1, "Molière": 2091.0}, {"distance_Å": 0.4, "r²SCAN": 1307.2, "LDA": 1301.7, "PBE0": 1306.8, "ωB97M-V": 1308.4, "Hartree–Fock": 1308.9, "MP2": 1309.8, "CCSD(T)": 1308.6, "ZBL": 1352.5, "Kr–C": 1450.1, "Molière": 1551.7}, {"distance_Å": 0.45, "r²SCAN": 937.0, "LDA": 932.0, "PBE0": 936.8, "ωB97M-V": 938.2, "Hartree–Fock": 939.7, "MP2": 939.6, "CCSD(T)": 938.6, "ZBL": 985.8, "Kr–C": 1065.2, "Molière": 1180.2}, {"distance_Å": 0.5, "r²SCAN": 688.0, "LDA": 683.7, "PBE0": 687.8, "ωB97M-V": 689.3, "Hartree–Fock": 690.0, "MP2": 690.6, "CCSD(T)": 689.7, "ZBL": 734.0, "Kr–C": 797.6, "Molière": 914.5}, {"distance_Å": 0.6, "r²SCAN": 395.2, "LDA": 392.0, "PBE0": 394.9, "ωB97M-V": 396.3, "Hartree–Fock": 395.9, "MP2": 397.3, "CCSD(T)": 396.2, "ZBL": 428.1, "Kr–C": 468.6, "Molière": 571.3}, {"distance_Å": 0.7, "r²SCAN": 240.3, "LDA": 238.0, "PBE0": 240.4, "ωB97M-V": 241.5, "Hartree–Fock": 241.5, "MP2": 242.5, "CCSD(T)": 241.6, "ZBL": 262.9, "Kr–C": 289.1, "Molière": 370.0}, {"distance_Å": 0.8, "r²SCAN": 145.9, "LDA": 144.0, "PBE0": 146.3, "ωB97M-V": 147.2, "Hartree–Fock": 147.5, "MP2": 147.6, "CCSD(T)": 147.2, "ZBL": 167.8, "Kr–C": 185.3, "Molière": 245.5}, {"distance_Å": 0.9, "r²SCAN": 87.51, "LDA": 85.94, "PBE0": 87.98, "ωB97M-V": 88.6, "Hartree–Fock": 88.99, "MP2": 88.65, "CCSD(T)": 88.34, "ZBL": 110.3, "Kr–C": 122.3, "Molière": 165.7}, {"distance_Å": 1.0, "r²SCAN": 53.22, "LDA": 51.97, "PBE0": 53.72, "ωB97M-V": 54.19, "Hartree–Fock": 54.84, "MP2": 54.08, "CCSD(T)": 53.83, "ZBL": 74.22, "Kr–C": 82.66, "Molière": 113.3}, {"distance_Å": 1.1, "r²SCAN": 33.11, "LDA": 32.09, "PBE0": 33.59, "ωB97M-V": 33.94, "Hartree–Fock": 34.75, "MP2": 33.75, "CCSD(T)": 33.55, "ZBL": 50.95, "Kr–C": 56.9, "Molière": 78.33}, {"distance_Å": 1.2, "r²SCAN": 20.99, "LDA": 20.18, "PBE0": 21.5, "ωB97M-V": 21.79, "Hartree–Fock": 22.65, "MP2": 21.62, "CCSD(T)": 21.45, "ZBL": 35.59, "Kr–C": 39.75, "Molière": 54.59}, {"distance_Å": 1.3, "r²SCAN": 13.5, "LDA": 12.84, "PBE0": 14.03, "ωB97M-V": 14.28, "Hartree–Fock": 15.22, "MP2": 14.1, "CCSD(T)": 13.99, "ZBL": 25.24, "Kr–C": 28.1, "Molière": 38.31}, {"distance_Å": 1.4, "r²SCAN": 8.691, "LDA": 8.13, "PBE0": 9.218, "ωB97M-V": 9.44, "Hartree–Fock": 10.49, "MP2": 9.247, "CCSD(T)": 9.201, "ZBL": 18.14, "Kr–C": 20.05, "Molière": 27.05}, {"distance_Å": 1.5, "r²SCAN": 5.481, "LDA": 4.991, "PBE0": 6.004, "ωB97M-V": 6.208, "Hartree–Fock": 7.355, "MP2": 5.986, "CCSD(T)": 6.003, "ZBL": 13.21, "Kr–C": 14.42, "Molière": 19.2}, {"distance_Å": 1.6, "r²SCAN": 3.278, "LDA": 2.842, "PBE0": 3.792, "ωB97M-V": 3.985, "Hartree–Fock": 5.2, "MP2": 3.733, "CCSD(T)": 3.805, "ZBL": 9.734, "Kr–C": 10.43, "Molière": 13.68}, {"distance_Å": 1.8, "r²SCAN": 0.672, "LDA": 0.318, "PBE0": 1.156, "ωB97M-V": 1.338, "Hartree–Fock": 2.592, "MP2": 1.05, "CCSD(T)": 1.194, "ZBL": 5.457, "Kr–C": 5.547, "Molière": 7.033}, {"distance_Å": 2.0, "r²SCAN": -0.571, "LDA": -0.856, "PBE0": -0.125, "ωB97M-V": 0.048, "Hartree–Fock": 1.239, "MP2": -0.22, "CCSD(T)": -0.061, "ZBL": 3.176, "Kr–C": 2.995, "Molière": 3.659}, {"distance_Å": 2.2, "r²SCAN": -1.093, "LDA": -1.32, "PBE0": -0.692, "ωB97M-V": -0.526, "Hartree–Fock": 0.548, "MP2": -0.731, "CCSD(T)": -0.6, "ZBL": 1.908, "Kr–C": 1.636, "Molière": 1.923}], "closest_approach": {"about": "The turning point of a head-on collision with that energy in the centre-of-mass frame, by interpolating each method's energies.", "values": [{"energy_eV": 1, "distance_Å": {"r²SCAN": 1.765, "LDA": 1.729, "PBE0": 1.818, "ωB97M-V": 1.84, "Hartree–Fock": 2.055, "MP2": 1.806, "CCSD(T)": 1.823, "ZBL": 2.469, "Kr–C": 2.365, "Molière": 2.406}, "formulas'_errors_in_%_of_r²SCAN's_distance": {"ZBL": 39.9, "Kr–C": 34.0, "Molière": 36.3}, "of_the_methods_but_Hartree–Fock": {"spread_in_%_of_r²SCAN's_distance": 6.3, "against_ZBL": "all stop the atoms closer together"}}, {"energy_eV": 3, "distance_Å": {"r²SCAN": 1.616, "LDA": 1.591, "PBE0": 1.646, "ωB97M-V": 1.659, "Hartree–Fock": 1.759, "MP2": 1.642, "CCSD(T)": 1.648, "ZBL": 2.022, "Kr–C": 1.999, "Molière": 2.061}, "formulas'_errors_in_%_of_r²SCAN's_distance": {"ZBL": 25.1, "Kr–C": 23.8, "Molière": 27.6}, "of_the_methods_but_Hartree–Fock": {"spread_in_%_of_r²SCAN's_distance": 4.2, "against_ZBL": "all stop the atoms closer together"}}, {"energy_eV": 10, "distance_Å": {"r²SCAN": 1.368, "LDA": 1.355, "PBE0": 1.381, "ωB97M-V": 1.386, "Hartree–Fock": 1.413, "MP2": 1.382, "CCSD(T)": 1.38, "ZBL": 1.591, "Kr–C": 1.613, "Molière": 1.694}, "formulas'_errors_in_%_of_r²SCAN's_distance": {"ZBL": 16.3, "Kr–C": 17.9, "Molière": 23.8}, "of_the_methods_but_Hartree–Fock": {"spread_in_%_of_r²SCAN's_distance": 2.3, "against_ZBL": "all stop the atoms closer together"}}, {"energy_eV": 30, "distance_Å": {"r²SCAN": 1.121, "LDA": 1.114, "PBE0": 1.125, "ωB97M-V": 1.127, "Hartree–Fock": 1.134, "MP2": 1.126, "CCSD(T)": 1.125, "ZBL": 1.249, "Kr–C": 1.281, "Molière": 1.37}, "formulas'_errors_in_%_of_r²SCAN's_distance": {"ZBL": 11.4, "Kr–C": 14.2, "Molière": 22.2}, "of_the_methods_but_Hartree–Fock": {"spread_in_%_of_r²SCAN's_distance": 1.2, "against_ZBL": "all stop the atoms closer together"}}, {"energy_eV": 100, "distance_Å": {"r²SCAN": 0.874, "LDA": 0.87, "PBE0": 0.875, "ωB97M-V": 0.876, "Hartree–Fock": 0.877, "MP2": 0.876, "CCSD(T)": 0.876, "ZBL": 0.924, "Kr–C": 0.951, "Molière": 1.034}, "formulas'_errors_in_%_of_r²SCAN's_distance": {"ZBL": 5.8, "Kr–C": 8.8, "Molière": 18.3}, "of_the_methods_but_Hartree–Fock": {"spread_in_%_of_r²SCAN's_distance": 0.6, "against_ZBL": "all stop the atoms closer together"}}, {"energy_eV": 300, "distance_Å": {"r²SCAN": 0.655, "LDA": 0.653, "PBE0": 0.655, "ωB97M-V": 0.656, "Hartree–Fock": 0.656, "MP2": 0.656, "CCSD(T)": 0.656, "ZBL": 0.672, "Kr–C": 0.692, "Molière": 0.751}, "formulas'_errors_in_%_of_r²SCAN's_distance": {"ZBL": 2.6, "Kr–C": 5.7, "Molière": 14.6}, "of_the_methods_but_Hartree–Fock": {"spread_in_%_of_r²SCAN's_distance": 0.5, "against_ZBL": "all stop the atoms closer together"}}, {"energy_eV": 1000, "distance_Å": {"r²SCAN": 0.4399, "LDA": 0.4391, "PBE0": 0.4399, "ωB97M-V": 0.4401, "Hartree–Fock": 0.4403, "MP2": 0.4403, "CCSD(T)": 0.4402, "ZBL": 0.4477, "Kr–C": 0.4607, "Molière": 0.4821}, "formulas'_errors_in_%_of_r²SCAN's_distance": {"ZBL": 1.8, "Kr–C": 4.7, "Molière": 9.6}, "of_the_methods_but_Hartree–Fock": {"spread_in_%_of_r²SCAN's_distance": 0.3, "against_ZBL": "all stop the atoms closer together"}}, {"energy_eV": 3000, "distance_Å": {"r²SCAN": 0.2909, "LDA": 0.2906, "PBE0": 0.2908, "ωB97M-V": 0.2909, "Hartree–Fock": 0.2909, "MP2": 0.291, "CCSD(T)": 0.2909, "ZBL": 0.2898, "Kr–C": 0.2956, "Molière": 0.2959}, "formulas'_errors_in_%_of_r²SCAN's_distance": {"ZBL": -0.4, "Kr–C": 1.6, "Molière": 1.7}, "of_the_methods_but_Hartree–Fock": {"spread_in_%_of_r²SCAN's_distance": 0.2, "against_ZBL": "all stop the atoms farther apart"}}]}, "momentum_transfer_cross_section": {"about": "The classical scattering integral of 1 − cos θ over the impact area, at that energy in the centre-of-mass frame, by our own quadrature. A calculated curve counts only where it's positive, so the pair's attraction is left out. The nuclear stopping is the energy that the moving atom loses to one at rest, integrated over the impact area, and so is that area times half its loss in a head-on collision. It's for the elements' mean masses, and leaves out electronic stopping.", "values": [{"energy_eV": 100, "area_Å²": {"r²SCAN": 2.81, "LDA": 2.78, "PBE0": 2.81, "ωB97M-V": 2.82, "MP2": 2.82, "CCSD(T)": 2.82, "ZBL": 3.25, "Kr–C": 3.44, "Molière": 4.03}, "formulas'_errors_in_%_of_r²SCAN's_area": {"ZBL": 15.7, "Kr–C": 22.6, "Molière": 43.6}, "nuclear_stopping": {"Mg on Cu": {"energy_in_the_laboratory_eV": 138, "eV_Å²": {"r²SCAN": 155.0, "ZBL": 180.0}}, "Cu on Mg": {"energy_in_the_laboratory_eV": 361, "eV_Å²": {"r²SCAN": 406.0, "ZBL": 470.0}}}}, {"energy_eV": 300, "area_Å²": {"r²SCAN": 1.67, "LDA": 1.66, "PBE0": 1.67, "ωB97M-V": 1.68, "MP2": 1.68, "CCSD(T)": 1.68, "ZBL": 1.78, "Kr–C": 1.89, "Molière": 2.25}, "formulas'_errors_in_%_of_r²SCAN's_area": {"ZBL": 6.7, "Kr–C": 13.2, "Molière": 34.2}, "nuclear_stopping": {"Mg on Cu": {"energy_in_the_laboratory_eV": 415, "eV_Å²": {"r²SCAN": 278.0, "ZBL": 296.0}}, "Cu on Mg": {"energy_in_the_laboratory_eV": 1084, "eV_Å²": {"r²SCAN": 726.0, "ZBL": 774.0}}}}, {"energy_eV": 1000, "area_Å²": {"r²SCAN": 0.8, "LDA": 0.796, "PBE0": 0.799, "ωB97M-V": 0.801, "MP2": 0.802, "CCSD(T)": 0.801, "ZBL": 0.833, "Kr–C": 0.884, "Molière": 1.01}, "formulas'_errors_in_%_of_r²SCAN's_area": {"ZBL": 4.1, "Kr–C": 10.5, "Molière": 25.9}, "nuclear_stopping": {"Mg on Cu": {"energy_in_the_laboratory_eV": 1382, "eV_Å²": {"r²SCAN": 443.0, "ZBL": 461.0}}, "Cu on Mg": {"energy_in_the_laboratory_eV": 3615, "eV_Å²": {"r²SCAN": 1160.0, "ZBL": 1200.0}}}}, {"energy_eV": 3000, "area_Å²": {"r²SCAN": 0.367, "LDA": 0.366, "PBE0": 0.367, "ωB97M-V": 0.367, "MP2": 0.367, "CCSD(T)": 0.367, "ZBL": 0.371, "Kr–C": 0.391, "Molière": 0.41}, "formulas'_errors_in_%_of_r²SCAN's_area": {"ZBL": 1.2, "Kr–C": 6.4, "Molière": 11.7}, "nuclear_stopping": {"Mg on Cu": {"energy_in_the_laboratory_eV": 4147, "eV_Å²": {"r²SCAN": 609.0, "ZBL": 617.0}}, "Cu on Mg": {"energy_in_the_laboratory_eV": 10844, "eV_Å²": {"r²SCAN": 1590.0, "ZBL": 1610.0}}}}]}, "electronic_states": {"about": "In r²SCAN. The screening is the energy as a share of the bare nuclei's repulsion. The spin is the excess of electrons with one spin over those with the other, or 2S. Where S² is well over S(S + 1), the determinant mixes several spin states, and its spin needn't be the true ground state's. Other methods' spins are given where their lowest configuration's differs. A dipole is positive if the second atom's end is. The next configuration's energy is over the lowest's, and is given only where one that was run lies within 1 eV. It has to differ in its numbers of σ, π, δ or φ electrons, or of doubly filled orbitals.", "values": [{"distance_Å": 0.15, "screening": 0.348, "electrons": "18 σ, 19 π, 4 δ", "spin": 1, "S²": 0.76, "highest_filled_level_eV": -2.88, "dipole_D": -5.3, "starts_tried": 11}, {"distance_Å": 0.2, "screening": 0.266, "electrons": "18 σ, 19 π, 4 δ", "spin": 1, "S²": 0.76, "highest_filled_level_eV": -3.15, "dipole_D": -5.23, "starts_tried": 13}, {"distance_Å": 0.25, "screening": 0.212, "electrons": "20 σ, 17 π, 4 δ", "spin": 1, "S²": 0.76, "highest_filled_level_eV": -2.69, "dipole_D": -2.25, "starts_tried": 11}, {"distance_Å": 0.3, "screening": 0.167, "electrons": "20 σ, 17 π, 4 δ", "spin": 1, "S²": 0.76, "highest_filled_level_eV": -2.22, "dipole_D": -2.42, "starts_tried": 9}, {"distance_Å": 0.35, "screening": 0.131, "electrons": "20 σ, 17 π, 4 δ", "spin": 1, "S²": 0.76, "highest_filled_level_eV": -2.23, "dipole_D": -1.95, "starts_tried": 8}, {"distance_Å": 0.4, "screening": 0.104, "electrons": "20 σ, 17 π, 4 δ", "spin": 1, "S²": 0.75, "highest_filled_level_eV": -2.58, "dipole_D": -0.64, "starts_tried": 7}, {"distance_Å": 0.45, "screening": 0.0841, "electrons": "20 σ, 17 π, 4 δ", "spin": 1, "S²": 0.75, "highest_filled_level_eV": -3.72, "dipole_D": 0.78, "starts_tried": 10}, {"distance_Å": 0.5, "screening": 0.0687, "electrons": "19 σ, 18 π, 4 δ", "spin": 3, "S²": 3.75, "highest_filled_level_eV": -4.38, "dipole_D": 1.03, "next_configuration_eV": 0.51, "starts_tried": 12}, {"distance_Å": 0.6, "screening": 0.0473, "electrons": "19 σ, 18 π, 4 δ", "spin": 3, "S²": 3.75, "highest_filled_level_eV": -5.02, "dipole_D": 1.58, "starts_tried": 12}, {"distance_Å": 0.7, "screening": 0.0336, "electrons": "19 σ, 18 π, 4 δ", "spin": 3, "S²": 3.75, "highest_filled_level_eV": -4.59, "dipole_D": 2.77, "starts_tried": 12}, {"distance_Å": 0.8, "screening": 0.0233, "electrons": "19 σ, 18 π, 4 δ", "spin": 3, "S²": 3.75, "highest_filled_level_eV": -4.52, "dipole_D": 0.49, "next_configuration_eV": 0.25, "starts_tried": 15}, {"distance_Å": 0.9, "screening": 0.0157, "electrons": "20 σ, 17 π, 4 δ", "spin": 1, "S²": 1.26, "highest_filled_level_eV": -4.13, "dipole_D": -0.38, "spin_in_other_methods": {"Hartree–Fock": 3}, "next_configuration_eV": 0.46, "starts_tried": 12}, {"distance_Å": 1.0, "screening": 0.0106, "electrons": "20 σ, 17 π, 4 δ", "spin": 1, "S²": 0.98, "highest_filled_level_eV": -3.72, "dipole_D": -0.7, "next_configuration_eV": 0.2, "starts_tried": 12}, {"distance_Å": 1.1, "screening": 0.00727, "electrons": "21 σ, 16 π, 4 δ", "spin": 1, "S²": 0.77, "highest_filled_level_eV": -3.64, "dipole_D": -0.39, "next_configuration_eV": 0.11, "starts_tried": 12}, {"distance_Å": 1.2, "screening": 0.00503, "electrons": "21 σ, 16 π, 4 δ", "spin": 1, "S²": 0.77, "highest_filled_level_eV": -3.63, "dipole_D": -0.39, "next_configuration_eV": 0.36, "starts_tried": 11}, {"distance_Å": 1.3, "screening": 0.0035, "electrons": "21 σ, 16 π, 4 δ", "spin": 1, "S²": 0.77, "highest_filled_level_eV": -3.65, "dipole_D": -0.36, "next_configuration_eV": 0.56, "starts_tried": 8}, {"distance_Å": 1.4, "screening": 0.00243, "electrons": "21 σ, 16 π, 4 δ", "spin": 1, "S²": 0.77, "highest_filled_level_eV": -3.67, "dipole_D": -0.35, "next_configuration_eV": 0.74, "starts_tried": 7}, {"distance_Å": 1.5, "screening": 0.00164, "electrons": "21 σ, 16 π, 4 δ", "spin": 1, "S²": 0.77, "highest_filled_level_eV": -3.71, "dipole_D": -0.35, "next_configuration_eV": 0.9, "starts_tried": 6}, {"distance_Å": 1.6, "screening": 0.00105, "electrons": "21 σ, 16 π, 4 δ", "spin": 1, "S²": 0.77, "highest_filled_level_eV": -3.75, "dipole_D": -0.37, "starts_tried": 6}, {"distance_Å": 1.8, "screening": 0.000241, "electrons": "21 σ, 16 π, 4 δ", "spin": 1, "S²": 0.77, "highest_filled_level_eV": -3.85, "dipole_D": -0.47, "starts_tried": 6}, {"distance_Å": 2.0, "screening": -0.000228, "electrons": "21 σ, 16 π, 4 δ", "spin": 1, "S²": 0.77, "highest_filled_level_eV": -3.95, "dipole_D": -0.65, "starts_tried": 13}, {"distance_Å": 2.2, "screening": -0.00048, "electrons": "21 σ, 16 π, 4 δ", "spin": 1, "S²": 0.78, "highest_filled_level_eV": -4.05, "dipole_D": -0.88, "starts_tried": 13}]}, "convergence_with_the_basis": [{"distance_Å": 0.3, "r²SCAN_eV": {"double_zeta": 2825.9, "triple_zeta": 2783.8, "quadruple_zeta": 2781.1}, "triple_over_quadruple_in_%": 0.1}, {"distance_Å": 0.7, "r²SCAN_eV": {"double_zeta": 242.6, "triple_zeta": 240.3, "quadruple_zeta": 240.2}, "triple_over_quadruple_in_%": 0.1}, {"distance_Å": 1.1, "r²SCAN_eV": {"double_zeta": 33.37, "triple_zeta": 33.11, "quadruple_zeta": 33.08}, "triple_over_quadruple_in_%": 0.1}, {"distance_Å": 1.6, "r²SCAN_eV": {"double_zeta": 3.336, "triple_zeta": 3.278, "quadruple_zeta": 3.264}, "triple_over_quadruple_in_%": 0.4}], "against_VASP": {"about": "How close VASP's PAW files can come. These are other runs than those above: r²SCAN without spin and with Fermi smearing of 0.3 eV, for the pair and its atoms, so that both codes treat spin and occupations alike. The values are free energies. VASP had its PBE-made files, a cubic box of 11 Å and the stated cutoff. Its error is against PySCF with all electrons, and includes those of its frozen cores, its overlapping spheres, its cutoff and its box, and that of PySCF's basis. The box's reached 3.5% in tests with Cs, at 3 eV. VASP's error is given as a percentage only where the all-electron repulsion is over 3 eV. A null is a run that didn't converge or finish, as VASP's may not where its spheres overlap far.", "values": [{"distance_Å": 0.8, "all_electrons_eV": 146.3, "VASP_eV": {"Mg and Cu at 400 eV": 44.69, "Mg_pv and Cu_pv at 500 eV": 175.7, "Mg_sv_GW and Cu_sv_GW at 900 eV": 173.5}, "error_in_%": {"Mg and Cu at 400 eV": -69.5, "Mg_pv and Cu_pv at 500 eV": 20.1, "Mg_sv_GW and Cu_sv_GW at 900 eV": 18.6}}, {"distance_Å": 0.9, "all_electrons_eV": 87.45, "VASP_eV": {"Mg and Cu at 400 eV": 29.34, "Mg_pv and Cu_pv at 500 eV": 97.3, "Mg_sv_GW and Cu_sv_GW at 900 eV": 96.68}, "error_in_%": {"Mg and Cu at 400 eV": -66.5, "Mg_pv and Cu_pv at 500 eV": 11.3, "Mg_sv_GW and Cu_sv_GW at 900 eV": 10.6}}, {"distance_Å": 1.0, "all_electrons_eV": 52.96, "VASP_eV": {"Mg and Cu at 400 eV": 20.56, "Mg_pv and Cu_pv at 500 eV": 55.45, "Mg_sv_GW and Cu_sv_GW at 900 eV": 55.98}, "error_in_%": {"Mg and Cu at 400 eV": -61.2, "Mg_pv and Cu_pv at 500 eV": 4.7, "Mg_sv_GW and Cu_sv_GW at 900 eV": 5.7}}, {"distance_Å": 1.1, "all_electrons_eV": 32.85, "VASP_eV": {"Mg and Cu at 400 eV": 15.58, "Mg_pv and Cu_pv at 500 eV": 33.25, "Mg_sv_GW and Cu_sv_GW at 900 eV": 33.78}, "error_in_%": {"Mg and Cu at 400 eV": -52.6, "Mg_pv and Cu_pv at 500 eV": 1.2, "Mg_sv_GW and Cu_sv_GW at 900 eV": 2.9}}, {"distance_Å": 1.2, "all_electrons_eV": 20.86, "VASP_eV": {"Mg and Cu at 400 eV": 12.3, "Mg_pv and Cu_pv at 500 eV": 21.07, "Mg_sv_GW and Cu_sv_GW at 900 eV": 21.19}, "error_in_%": {"Mg and Cu at 400 eV": -41.0, "Mg_pv and Cu_pv at 500 eV": 1.0, "Mg_sv_GW and Cu_sv_GW at 900 eV": 1.6}}, {"distance_Å": 1.3, "all_electrons_eV": 13.46, "VASP_eV": {"Mg and Cu at 400 eV": 9.598, "Mg_pv and Cu_pv at 500 eV": 13.79, "Mg_sv_GW and Cu_sv_GW at 900 eV": 13.63}, "error_in_%": {"Mg and Cu at 400 eV": -28.7, "Mg_pv and Cu_pv at 500 eV": 2.4, "Mg_sv_GW and Cu_sv_GW at 900 eV": 1.3}}, {"distance_Å": 1.4, "all_electrons_eV": 8.707, "VASP_eV": {"Mg and Cu at 400 eV": 7.129, "Mg_pv and Cu_pv at 500 eV": 9.014, "Mg_sv_GW and Cu_sv_GW at 900 eV": 8.814}, "error_in_%": {"Mg and Cu at 400 eV": -18.1, "Mg_pv and Cu_pv at 500 eV": 3.5, "Mg_sv_GW and Cu_sv_GW at 900 eV": 1.2}}, {"distance_Å": 1.5, "all_electrons_eV": 5.532, "VASP_eV": {"Mg and Cu at 400 eV": 4.956, "Mg_pv and Cu_pv at 500 eV": 5.75, "Mg_sv_GW and Cu_sv_GW at 900 eV": 5.591}, "error_in_%": {"Mg and Cu at 400 eV": -10.4, "Mg_pv and Cu_pv at 500 eV": 3.9, "Mg_sv_GW and Cu_sv_GW at 900 eV": 1.1}}, {"distance_Å": 1.6, "all_electrons_eV": 3.35, "VASP_eV": {"Mg and Cu at 400 eV": 3.159, "Mg_pv and Cu_pv at 500 eV": 3.486, "Mg_sv_GW and Cu_sv_GW at 900 eV": 3.38}, "error_in_%": {"Mg and Cu at 400 eV": -5.7, "Mg_pv and Cu_pv at 500 eV": 4.1, "Mg_sv_GW and Cu_sv_GW at 900 eV": 0.9}}, {"distance_Å": 1.8, "all_electrons_eV": 0.761, "VASP_eV": {"Mg and Cu at 400 eV": 0.747, "Mg_pv and Cu_pv at 500 eV": 0.808, "Mg_sv_GW and Cu_sv_GW at 900 eV": 0.769}}, {"distance_Å": 2.0, "all_electrons_eV": -0.481, "VASP_eV": {"Mg and Cu at 400 eV": -0.477, "Mg_pv and Cu_pv at 500 eV": -0.463, "Mg_sv_GW and Cu_sv_GW at 900 eV": -0.478}}]}, "run_times": ["a free atom's levels in PySCF, in r²SCAN and then Hartree–Fock, to choose its frozen core, 2 runs (1 atoms): 2 to 3 s each on 16 vCPUs (AMD EPYC).", "all-electron runs of a free atom in PySCF: a search of its configurations in r²SCAN, and then LDA, PBE0, ωB97M-V, Hartree–Fock, MP2 and CCSD(T), 2 runs (1 atoms): 10 to 32 s each on 16 vCPUs (AMD EPYC).", "all-electron runs of the pair at each distance in PySCF: a search of its configurations in r²SCAN, and then LDA, PBE0, ωB97M-V, Hartree–Fock, MP2 and CCSD(T) (2 atoms): 2,390 s on 16 vCPUs (Intel Xeon).", "a search of the pair's configurations, in all-electron Hartree–Fock in PySCF (2 atoms): 265 s on 16 vCPUs (AMD EPYC).", "all-electron runs of a free atom in PySCF, from each high-spin filling of its s and d orbitals: r²SCAN, LDA, PBE0, ωB97M-V, Hartree–Fock, MP2 and CCSD(T) (1 atoms): 25 s on 16 vCPUs (Intel Xeon).", "all-electron r²SCAN single points without spin in PySCF, of the pair and its atoms (2 atoms): 106 s on 16 vCPUs (Intel Xeon)."]}